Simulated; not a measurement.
{"formula": "LaRuZn2", "space_group": "C2/c", "property": "relaxed structure and formation energy", "method": {"name": "r²SCAN", "program": "dft", "known_error": "On alloys and other crystals with few anions or none in our tests, it missed measured formation enthalpies by 0.05 eV per atom and volumes by 1.5% on average. Its competing phases and elements may have used any of our builds. Put on one zero, their energies agreed within 0.13 meV per atom in nine of ten, but about one magnetic run in fifty ended in another state."}, "notes": ["A learned potential took the relaxation's first steps, and DFT finished it. No distortion of lower symmetry was looked for, except any that an order of spins or orbitals brings, so the crystal may be unstable against one.", "The hull is built from a list of measured and predicted phases of these elements, in the same method. Most of those were relaxed by a learned potential and then loosely by DFT, which in a few left the potential's cell as it was.", "In our tests the cohesive energies of 22 transition metals missed by 0.4 eV per atom on average, and a compound carries its elements' errors in proportion.", "The states at the Fermi level are averaged over about 0.1 eV.", "The formation energy is relative to double hcp La, hcp Ru and hcp Zn."], "structure": {"cell": {"a": 6.112, "b": 11.452, "c": 4.928, "beta": 114.64}, "sites": [["La", "4e", 0, 0.1354, 0.25], ["Ru", "4e", 0, 0.7893, 0.25], ["Zn", "8f", 0.1051, 0.4038, 0.0471]], "relaxed_in": "r²SCAN", "before_relaxation": {"source": "a calculated one from the Open Quantum Materials Database", "space_group": "C2/c", "cell": {"a": 6.047, "b": 11.651, "c": 5.002, "beta": 114.48}, "sites": [["La", "4e", 0, 0.1385, 0.25], ["Ru", "4e", 0, 0.7848, 0.25], ["Zn", "8f", 0.1092, 0.4048, 0.0519]]}}, "values": {"formation_energy_eV_per_atom": -0.338, "energy_above_hull_meV_per_atom": 28, "cohesive_energy_eV_per_atom": 3.63, "band_gap_eV": 0.0, "states_at_fermi_level_per_eV_per_atom": 0.55, "unenhanced_sommerfeld_coefficient_mJ_per_K2_per_mol_of_atoms": 1.3, "density_g_per_cm3": 7.85, "volume_Å3_per_atom": 19.6, "magnetic_order": "none", "dimensions_of_bonding": 3, "is_polar": false, "nearest_neighbours_Å": {"Zn–Zn": 2.49, "Ru–Zn": 2.56, "La–Ru": 2.61}, "neighbours": {"La": "4 Ru (2 at 2.61 and 2 at 3.53 Å, the nearest two 141° apart), 10 Zn at 3.33 to 3.44 Å and 4 La (2 at 3.96 and 2 at 4.00 Å) [1 more Ru at 3.96 Å]", "Ru": "4 Zn (2 at 2.56 and 2 at 2.58 Å), 4 La (2 at 2.61 and 2 at 3.53 Å) and 2 Ru at 3.15 Å", "Zn": "3 Zn (1 at 2.49, 1 at 2.66 and 1 at 2.79 Å), 2 Ru at 2.56 and 2.58 Å and 5 La at 3.33 to 3.44 Å [2 more Zn at 3.31 Å]"}, "lowest_mixture_of_other_formulas": [{"formula": "La2RuZn4", "space_group": "P4/nmm", "share_of_atoms": 0.875, "formation_energy_eV_per_atom": -0.391, "structure_is_by_analogy": true}, {"formula": "Ru", "share_of_atoms": 0.125}], "energy_above_that_mixture_meV_per_atom": 4}, "notes_on_the_results": {"notes": ["The crystal lies 28 meV per atom above another structure of this formula, one built by analogy with a form of Ca₂LaRu, in space group Pnma. That structure has a formation energy of −0.367 eV per atom and 19.5 Å³ per atom, and is listed with 16 atoms in its primitive cell. On its own mesh of k-points, that structure's gap is zero in r²SCAN.", "No lower state came from starting with parallel or opposed spins."]}, "run_times": {"relaxation_and_ground_state": ["The learned potential PET-MAD, first guess at the structure, which DFT may not use (8 atoms): 14 s on 4 vCPUs (AMD EPYC).", "r²SCAN single point, 3 runs (8 atoms): from 13 s (224 k-points, light settings) to 15 s (63 k-points, spin-polarised) on 4 vCPUs (Intel Xeon), summing to 42 s.", "r²SCAN single point, 9 runs: from 9 s (8 atoms, 576 k-points) to 23 s (16 atoms, 112 k-points, spin-polarised, light settings) on 16 vCPUs, summing to 2.0 min.", "r²SCAN relaxation (8 atoms, 240 k-points, 6 steps): 10 s on 16 vCPUs (AMD EPYC).", "r²SCAN single point with band energies (8 atoms, 280 k-points, bands at 383 k-points): 24 s on 16 vCPUs (Intel Xeon).", "Together these used 45 vCPU-minutes."]}}